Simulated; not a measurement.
{"formula": "CeC2", "space_group": "I4/mmm", "property": "relaxed structure and ground state", "method": {"name": "r²SCAN+D4", "program": "dft", "in_general": "The crystal is relaxed with density functional theory in a plane-wave PAW code, using r²SCAN+D4, with spin. That is r²SCAN, a meta-GGA functional, with the D4 correction for dispersion forces. DFT starts from a learned potential's guess (PET-MAD or PET-OMat) where that lies near the starting structure, and from the starting structure too where the guess goes far. A few collinear magnetic orders are tried wherever a moment survives, and the relaxation keeps the starting symmetry unless such an order lowers it. All this is at 0 K, for perfectly ordered crystals, without zero-point energy, spin–orbit coupling or a Hubbard U. D4 adds an attraction between pairs of atoms, whose strength goes by their elements, their numbers of neighbours and their estimated charges, and a term for triples. For many elements the pairs' strength can change abruptly with the number of neighbours, which put steps of up to 40 meV per atom in the energies of their measured crystals as we scaled the cells. Such steps turned up with Be, Na, Mg, K, Ca, Cr, Mn, Fe, Co, Ni, Rb, Sr, Tc, Ru, Pd, In, Sn, Cs, Ba, Eu, Re, Os, Tl and Pb, though seldom with some of them. Smaller ones, of up to about 7 meV per atom, also turned up with some of the other elements, most often Mo and W."}, "notes": ["r²SCAN leaves the 4f electron of trivalent Ce at the Fermi level, which can make an insulator a metal. A partly filled 4f shell has several states in r²SCAN, and a calculation can end in one that is up to 0.1 eV per atom above the lowest."], "structure": {"cell": {"a": 3.797, "c": 6.375}, "sites": [["Ce", "2a", 0, 0, 0], ["C", "4e", 0, 0, 0.3981]], "relaxed_in": "r²SCAN+D4", "starting_structure": "a measured one from the Crystallography Open Database", "before_relaxation": {"space_group": "I4/mmm", "cell": {"a": 3.875, "c": 6.477}, "sites": [["Ce", "2a", 0, 0, 0], ["C", "4e", 0, 0, 0.4011]]}}, "values": {"volume_Å3_per_atom": 15.32, "density_g_per_cm3": 5.93, "formation_energy_eV_per_atom": -0.31, "band_gap_eV": 0.0, "magnetic_order": "antiferromagnetic", "net_spin_moment_μB_per_formula_unit": 0.0, "largest_atomic_spin_moment_μB": 0.71}, "measured": ["Measured at an unlisted temperature: a = 3.875 Å and c = 6.477 Å (Atoji, Journal of Chemical Physics 46, 1891, 1967; COD 1528322). The relaxed volume is 5.5% smaller. In the measured cell, the relaxed fractional coordinates put every atom within 0.02 Å of its measured place."], "notes_on_the_results": {"notes": ["Relaxed CeC₂: space group I4/mmm, 3 atoms in the primitive cell, 15.32 Å³ per atom, 5.93 g/cm³", "Neighbours: Ce has 10 C (2 at 2.54 and 8 at 2.76 Å) and 4 Ce at 3.80 Å. C has 1 C at 1.30 Å and 5 Ce (1 at 2.54 and 4 at 2.76 Å).", "Formation energy: −0.310 eV per atom, from fcc Ce (space group Fm-3m) and graphite (space group P6_3/mmc).", "Magnetism: antiferromagnetic, with no net moment. Spins are parallel out to 3.80 Å, and opposed in all of the Ce–Ce pairs at 4.17 Å and in none at 5.37 Å. The spins form alternating (001) layers, 3.2 Å apart. The moments within atomic spheres, whose radii are about 0.4 of each atom's shortest bond and so grow with it, are Ce ±0.71 μB.", "This is the lowest state found from nine collinear starts. On the structure relaxed from parallel spins, rougher runs with fewer k-points give the states these energies in meV per Ce, by the share of Ce–Ce pairs that are opposed: this order (none at 3.81 Å, all at 4.18 Å and none at 6.38 Å), −13.4; none at 3.81 Å, half at 4.18 Å and all at 6.38 Å, −7.2; parallel, 0; all at 3.81 Å, half at 4.18 Å and none at 6.38 Å, +2.7. With each relaxed and with the full k-points, this state lies 12.1 meV per Ce below parallel spins. The list leaves out further states, from +4.8 up.", "Band gap (r²SCAN+D4): none, so it is a metal. The density of states at the Fermi level, averaged over about 0.1 eV, is 0.61 per eV per atom."]}, "run_times": {"this_calculation": ["r²SCAN+D4 single point, 13 runs: from 8 s (3 atoms, 9×9×9 k-mesh, light settings) to 3.7 min (12 atoms, 216 k-points, spin-polarised, light settings) on 4 vCPUs (Intel Xeon), summing to 11 min.", "r²SCAN+D4 single point (6 atoms, 2,400 k-points, spin-polarised): 10 s on 16 vCPUs (AMD EPYC).", "r²SCAN+D4 relaxation (3 atoms, 800 k-points, spin-polarised, 6 steps): 41 s on 4 vCPUs (Intel Xeon).", "r²SCAN+D4 relaxation, 2 runs (spin-polarised): 17 s (6 atoms, 392 k-points, 6 steps) and 64 s (3 atoms, 4,800 k-points, 7 steps) on 16 vCPUs (Intel Xeon).", "r²SCAN+D4 single point with band energies (6 atoms, 2,400 k-points, bands at 233 k-points, spin-polarised): 11 s on 16 vCPUs (AMD EPYC).", "Together these used 75 vCPU-minutes."]}}